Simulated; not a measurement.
{"formula": "NdAgPb", "space_group": "P6_3mc", "property": "surface energy and work function", "of": {"face": "(1 0 -1 2)", "terminations": ["Ag, with Pb at 0.52 Å and 2 Nd at 0.82 Å beneath it as cut", "Pb, with Ag at 0.52 Å and 2 Nd at 0.65 Å beneath it as cut"]}, "method": {"name": "r²SCAN on a slab", "program": "our DFT code", "known_error": "In our r²SCAN tests, work functions were 0.2 eV too low on average and up to 0.7 (37 faces of 16 crystals), and five elements' mean surface energies within 21% of measurement; compounds' are untested."}, "notes": ["The surface stress is rough: in our test on one face of a metal, it went from 0.8 to 1.9 N/m with the mesh and the thickness.", "The cut breaks 10.8 Nd–Ag (3.16 to 3.69 Å), 10.8 Nd–Pb (3.27 to 3.55 Å), 7.2 Ag–Pb (2.89 to 3.16 Å) and 3.6 Nd–Nd (3.87 Å) bonds per nm², for the two new faces together.", "The slab's two sides differ, so its energy and stress are their means, and any pair of numbers is in the order of the terminations.", "The slab is bare and stoichiometric. A learned potential (PET-OMat) chose its cut and starting positions, from which r²SCAN relaxed it, with its middle held. A reconstruction may have been missed, and no other thickness was tried.", "The values leave out spin–orbit coupling.", "The remaining notes are on the crystal's structure and ground state.", "Nd is calculated as trivalent, with its 4f electrons held in the core, so their moment and levels are left out. Its PAW file is pslibrary's, regenerated with an added f projector that was set by agreement with VASP.", "The ground state's values with spin–orbit coupling are our DFT code's without it, plus the changes that VASP finds in r²SCAN, since our DFT code can't add it with our PAW files that hold 4f electrons in the core."], "caution": "Some of these results are doubtful; see the notes after them.", "values": {"mean_surface_energy_J_per_m2": 0.96, "work_function_eV": [3.57, 3.78], "mean_tensile_surface_stress_averaged_over_directions_N_per_m": 0.8, "outer_atoms_move_out_from_slab_middle_A": [{"Ag": -0.68}, {"Pb": -0.01}]}, "structure": {"cell": {"a": 4.853, "c": 7.733}, "sites": [["Nd", "2a", 0, 0, 0], ["Ag", "2b", "1/3", "2/3", 0.1899], ["Pb", "2b", "1/3", "2/3", 0.7815]], "relaxed_in": "r²SCAN", "starting_structure": "a calculated one from the Materials Project", "slab": {"atoms": 30, "thickness_A": 14.2, "surface_cell": {"a": 4.85, "b": 11.42, "gamma": 90.0}}}, "ground_state": {"method": "r²SCAN", "program": "our DFT code", "energy_above_hull_meV_per_atom": 0, "magnetic_order_without_4f_moments": "none"}, "notes_on_the_results": {"notes": ["Relaxing moves Ag atoms by up to 1.0 Å, so the values are of a face that has rearranged, and may no longer end as it was cut.", "Another cut of this face gives 0.98 J/m², as the mean of its two sides."]}, "run_times": {"this_property": ["The learned potential PET-OMat, first guess at the structure, which DFT may not use (6 atoms): 7 s on 4 vCPUs (AMD EPYC).", "The learned potential PET-OMat, screening and relaxations of candidate slabs, 3 runs (at most 112 atoms): from 33 s (1 face) to 2.5 min (12 faces) on 16 vCPUs, summing to 3.7 min.", "Our DFT code, r²SCAN relaxation in a fixed cell, 6 runs (cell with vacuum): from 14 s (12 atoms, 64 k-points, 5 steps) to 3.6 min (60 atoms, 16 k-points, 5 steps) on 16 vCPUs (AMD EPYC), summing to 8.3 min.", "Our DFT code, r²SCAN single point, 7 runs: from 31 s (12 atoms, 756 k-points) to 4.7 min (60 atoms, 30 k-points, cell with vacuum) on 16 vCPUs (AMD EPYC), summing to 11 min.", "Our DFT code, r²SCAN single point, 4 runs: from 31 s (6 atoms, 1,296 k-points) to 3.1 min (6 atoms, 1,380 k-points) on 4 vCPUs (Intel Xeon), summing to 6.7 min.", "Together these used 6.5 vCPU-hours.", "These runs were for 6 cuts of its faces together."]}}